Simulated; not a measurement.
{"property": "adsorption energy", "adsorbate": "AsH3", "adsorbate_name": "arsine", "adsorbate_formula": "H3As", "surface": "bare NiSi(010), in the setting Pnma, whose b is the shortest axis", "series": ["Adsorption of the hydrides of Ge, As, Se and Br on bare NiSi(010), in the setting Pnma, whose b is the shortest axis, changing the element", "Adsorption of the hydrides of group 15 on bare NiSi(010), in the setting Pnma, whose b is the shortest axis, changing the element", "Adsorption of the compounds MH3 on bare NiSi(010), in the setting Pnma, whose b is the shortest axis, changing the central atom M", "Adsorption of AsH3 on bare silicides and aluminides, changing the compound"], "definition": "The energy of the slab with one adsorbate, less those of the relaxed clean slab and the free adsorbate, so that a negative one means binding. It has no zero-point, thermal or spin–orbit term.", "method": "Plane-wave PAW DFT, with a dipole correction and Gaussian smearing of 0.2 eV, extrapolated to none. r²SCAN+rVV10 relaxed the slabs at a cutoff of 570 eV with a shifted 2×2 mesh, and their energies are single points with a shifted 3×3 mesh. rev-vdW-DF2, vdW-DF2 and RPBE each relaxed the lowest structure and its references again, with no search of its own (so a looser form may be lower in it) and with the slab scaled to its own lattice, at 510 eV (570 for vdW-DF2). The free adsorbate is in a box, at Γ with 0.01 eV of smearing. The DFT code's cutoffs are the middle of a smooth edge, and its single points have its search for lower electronic states. The slab's runs have no spin.", "slab": "The slab was cut from the bulk crystal, with 5 atomic layers. The lowest 2 are held at the bulk's places. Its cell has 40 Ni and 40 Si, and one adsorbate on one side, which is 0.89 per nm².", "search": "The learned potential PET-MAD with D3 and another learned potential proposed poses from 208 starts and 48 further moves. DFT took a few steps in 13 trials, and went on to relax 5. The search was for the whole molecule, and didn't look for its reactions, whose products may lie much lower. Starts were put in contact, so a barrier may lie between the gas and a structure here.", "known_errors": "This sort of face wasn't checked against measurements. On others r²SCAN+rVV10 mostly bound small adsorbates too strongly, with mean errors of 23% for atoms, radicals and CO on bare metals, 31% for other molecules there and 41% on bare conducting compounds. Against the RPA on its own structures, on Cu, Ru, Mo and TiN, r²SCAN+rVV10 bound molecules more strongly by 0.42 eV on average (44%, in 38 cases), and atoms and radicals by 0.45 eV (12%, in 17). rev-vdW-DF2 did so by 21% and 13%. In 70 random cases, two searches that were at least as thorough as this one differed by over 0.05 eV in five (by up to 1.2 eV, or about 50%), and in a sixth only one of them found a minimum with the molecule whole. So a lower structure is missed in a few per cent or more. In 25 cases, 1.3 to 2 times the area moved the energy by 0.02 eV on average (1%), and 0.19 at most. On ten metallic faces two more held layers moved CO's and O's energies by 0.06 eV on average (2%), and by 0.13 at most.", "notes": ["This five-layer slab takes a (1×2) distortion of up to 0.5 Å, which is calculated and not a measured one, and an adsorbate can change it.", "The energies here count from a higher, metastable form."], "doubts": ["Some of these results are doubtful; see the notes after them."], "adsorption_energy_eV": {"r²SCAN+rVV10": -0.99, "rev-vdW-DF2": -0.81, "vdW-DF2": -0.36, "RPBE": -0.4}, "agreement": "The 4 functionals agree on the sign. They span 0.63 eV, or 64% of r²SCAN+rVV10's value.", "lower_product_from_another_start": {"about": "So in r²SCAN+rVV10 the whole adsorbate is at best metastable. The barrier to this wasn't calculated and may be high, and other products may lie lower.", "binding": "It is split into AsH (bonded to the surface's Ni and Si) and 2 × H (bonded to the surface's Si). Within the adsorbate 2 As–H bonds opened.", "energy_from_the_same_zero_eV": {"r²SCAN+rVV10": -2.83, "rev-vdW-DF2": null, "vdW-DF2": -1.65, "RPBE": -1.85}, "why_null": {"rev-vdW-DF2": "In that functional the slab distorted far from the adsorbate, so its energy isn't that of binding alone."}}, "log10_of_the_desorption_rate_per_s": {"about": "Only an estimate, which takes the binding energy for the barrier. Its prefactor of 1e15 per second is assumed, and could be off by two or three powers of ten. Each 0.1 eV of error in the energy is about another, and r²SCAN+rVV10 mostly binds too strongly, so the true rate is probably higher, and may lie outside the range. A reaction may come first.", "150 °C": {"r²SCAN+rVV10": 3, "range_over_the_functionals": [3, 11]}, "300 °C": {"r²SCAN+rVV10": 6, "range_over_the_functionals": [6, 12]}}, "in_r²SCAN+rVV10": {"geometry": {"about": "A bond here is a distance within 0.4 Å of the sum of two covalent radii, or 0.3 Å with H.", "binding": "Its As is bonded to 1 Ni of the surface.", "bonds_to_the_surface": {"adsorbate As (which had bonds to 3 H) to surface Ni": {"ang": [2.33], "bond_index_ICOBI": [0.34]}}, "height_of_its_lowest_As_over_the_outermost_Ni_and_Si_ang": 2.39, "its_most_changed_bonds_free_and_adsorbed_ang": {"As–H": [[1.516, 1.507], [1.516, 1.51], [1.516, 1.513]]}, "angles_free_and_adsorbed_deg": {"at its bonded As": [[91.4, 91.4, 91.5], [96.9, 97.0, 97.2]]}, "largest_move_in_the_slab_but_for_H_ang": {"Ni": 0.23}, "shortest_distance_to_its_periodic_images_ang": 8.3}, "parts_of_the_energy_eV": {"straining_the_slab": 0.1, "straining_the_adsorbate": 0.05, "joining_the_two_in_those_shapes": -1.14}, "rVV10's_term_within_the_whole_eV": -0.22, "bader_charges_e": {"net_on_the_adsorbate's_atoms": 0.12, "at_its_closest_bonds_before_and_after": {"adsorbate As (which had bonds to 3 H)": [0.75, 0.8], "surface Ni": [-0.53, -0.4]}}, "dipole_of_the_free_adsorbate_debye": 0.24, "work_function_clean_and_covered_eV": [4.81, 4.28], "d_band_centre_of_the_clean_site_from_the_fermi_level_eV": {"Ni": -1.97}, "vibrations": {"about": "Harmonic and unscaled. The slab is fixed but for atoms bonded to the adsorbate (unless 6.5 or more times as heavy as their partner), so some modes are partly the slab's. The zero-point change is with all of it fixed. The adsorbed list has only modes with over 12% of their kinetic energy on the adsorbate, so it may lack the As–Ni stretching against the surface, in which mostly the slab's lighter atom moves. Modes against the surface are rough, and those under 100 cm⁻¹ aren't listed.", "free_per_cm": [2204, 2204, 2187, 1021, 1020, 929], "adsorbed_per_cm": [2218, 2192, 2175, 997, 982, 892, 397, 369, 264, 126, 118], "change_of_zero_point_energy_on_adsorption_eV": 0.06}, "other_relaxed_structures": [{"binding": "Its As is bonded to 1 Ni of the surface.", "closest_bonds": ["adsorbate As (which had bonds to 3 H) to surface Ni, 2.33 Å"], "energy_from_the_same_zero_eV": -0.96}], "structure": {"about": "In Å, from the slab's nearest atom, with z along the outward normal.", "cell_ang": [[10.179, 0.0, 0.0], [0.0, 11.095, 0.0], [0.0, 0.0, 24.0]], "adsorbate": ["As -0.59 0.61 2.16", "H -1.34 1.91 2.32", "H -1.51 -0.24 3.00", "H 0.45 0.87 3.24"], "nearest_atoms_of_the_slab": ["Ni 0.00 0.00 0.00", "Si -3.39 1.48 -0.23", "Ni -2.51 -0.70 -0.30", "Si -0.84 4.23 -0.16", "Si 1.70 1.46 -0.26", "Si -0.73 -2.23 -0.26", "Si -1.43 0.89 -1.62", "Ni -2.42 3.14 -1.58", "Ni 2.59 -0.68 -0.31", "Ni 0.11 2.58 -1.60"]}}, "as_the_other_functionals_relaxed_it": {"rev-vdW-DF2": {"lattice_longer_by_percent": 0.9, "binding": "Its As is bonded to 1 Ni of the surface. Within the slab 1 Ni–Si bond formed.", "bond_from_its_As_to_Ni_ang": 2.35, "clean_slab's_largest_move_from_r²SCAN+rVV10's_scaled_one_ang": 0.5}, "vdW-DF2": {"lattice_longer_by_percent": 4.0, "bond_from_its_As_to_Ni_ang": 2.51, "clean_slab's_largest_move_from_r²SCAN+rVV10's_scaled_one_ang": 0.5}, "RPBE": {"lattice_longer_by_percent": 1.8, "bond_from_its_As_to_Ni_ang": 2.4}}, "orbital_levels_from_the_vacuum_eV": {"about": "An empty level within 1.2 eV of the vacuum is left out.", "r²SCAN+rVV10": {"free_adsorbate": {"highest_filled": -7.06}}}, "notes_on_the_results": {"doubts": ["In rev-vdW-DF2 an atom of the slab far from the adsorbate moved by 0.4 Å, so that value may depend on the size of the cell, and compare two forms of the slab."]}, "runs_below": "They are those on the slab with its adsorbate, and any that ran out of memory. The references' had like inputs, and are left out with their warnings. The first steps were stopped after six on purpose, which the DFT code can call a failure.", "run_times": ["relaxations with a learned potential, and not DFT (84 atoms): 19 s on one shared H100.", "search for poses with the learned potential PET-MAD-S 1.6.0 and D3 (84 atoms): 667 s on 16 vCPUs (Intel Xeon).", "r²SCAN+rVV10 first steps from several poses in the DFT code, 4 runs (84 atoms): 568 to 1,893 s each on 8 vCPUs (AMD EPYC, Intel Xeon).", "r²SCAN+rVV10 relaxation, 3 runs (84 atoms): 63 to 583 s each on 8 vCPUs (AMD EPYC, Intel Xeon).", "r²SCAN+rVV10 forces at displaced structures, for vibrations, in the DFT code (84 atoms): 2,346 s on 8 vCPUs (AMD EPYC).", "r²SCAN+rVV10 single point, 3 runs (84 atoms): 261 to 767 s each on 8 vCPUs (AMD EPYC, Intel Xeon).", "rev-vdW-DF2 relaxation, 2 runs (84 atoms): 125 to 210 s each on 8 vCPUs (AMD EPYC, Intel Xeon).", "rev-vdW-DF2 single point, 2 runs (84 atoms): 85 to 88 s each on 8 vCPUs (AMD EPYC).", "vdW-DF2 relaxation, 2 runs (84 atoms): 233 to 318 s each on 8 vCPUs (AMD EPYC).", "vdW-DF2 single point, 2 runs (84 atoms): 75 to 122 s each on 8 vCPUs (AMD EPYC, Intel Xeon).", "RPBE relaxation, 2 runs (84 atoms): 165 to 358 s each on 8 vCPUs (Intel Xeon).", "RPBE single point, 2 runs (84 atoms): 73 to 157 s each on 8 vCPUs (AMD EPYC, Intel Xeon)."]}